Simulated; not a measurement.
{"formula": "C16H18ClN3O", "space_group": "P-1", "property": "Bader charges", "method": {"name": "r²SCAN+rVV10, with Bader's analysis of the density", "program": "our DFT code", "known_error": "In our tests on over 100 crystals, our DFT code's and VASP's mean charges of an element differed by 0.01 e in the median, and by about 0.3 e at most, in perchlorates, where our DFT code's match a calculation with all the electrons."}, "notes": ["Sites are numbered by element in the order of the structure's list, and are given only where an element's atoms differ by 0.05 e or more.", "A Bader charge is not an oxidation state: in a salt it's usually smaller, and in an alloy it also counts how the atoms share the space.", "Our own script averages the atoms' charges, and gives any maximum of the density on a bond between two like atoms of a non-metal or metalloid to those atoms.", "The remaining notes are on the crystal's structure and ground state.", "In a crystal of molecules, the gap in r²SCAN+rVV10 was typically 35 to 45% narrower than by G₀W₀ in our tests."], "caution": "The crystal's structure or ground state is in some doubt; see the notes after the results.", "values": {"mean_charges_e": {"C": 0.2, "H": 0.08, "O": -1.25, "N": -1.01, "Cl": -0.29}, "charges_of_unlike_sites_e": {"C1": 0.02, "C2": 0.03, "C3": -0.02, "C4": 0.01, "C5": -0.01, "C6": 0.0, "C7": 0.03, "C8": 0.45, "C9": 0.68, "C10": 0.02, "C11": 1.5, "C12": 0.03, "C13": 0.38, "C14": 0.01, "C15": 0.03, "C16": -0.01, "H1": 0.09, "H2": 0.01, "H3": 0.04, "H4": 0.02, "H5": 0.09, "H6": 0.52, "H7": 0.0, "H8": -0.02, "H9": 0.03, "H10": 0.06, "H11": 0.0, "H12": 0.01, "H13": 0.03, "H14": 0.07, "H15": 0.0, "H16": 0.47, "H17": 0.0, "H18": 0.02, "N1": -1.35, "N2": -0.89, "N3": -0.8}, "mean_basin_volumes_Å3": {"C": 9.2, "H": 6.3, "O": 16.8, "N": 13.0, "Cl": 32.0}}, "structure": {"cell": {"a": 5.016, "b": 9.688, "c": 14.911, "alpha": 103.01, "beta": 92.42, "gamma": 90.19}, "sites": [["C", "2i", -0.0468, 0.2695, 0.5006], ["C", "2i", -0.0201, 0.3381, 0.419], ["C", "2i", 0.082, 0.7651, 0.6738], ["C", "2i", 0.1879, 0.1896, 0.7958], ["C", "2i", 0.2038, 0.6331, 0.9281], ["C", "2i", 0.293, 0.2745, 0.7425], ["C", "2i", 0.3263, 0.7924, 0.5006], ["C", "2i", 0.3063, 0.1989, 0.8834], ["C", "2i", 0.3316, 0.85, 0.6743], ["C", "2i", 0.3821, 0.9042, 0.5898], ["C", "2i", 0.3459, 0.1342, 0.1112], ["C", "2i", 0.3671, 0.6254, 0.1377], ["C", "2i", 0.4082, 0.1801, 0.0274], ["C", "2i", 0.4096, 0.7215, 0.9903], ["C", "2i", 0.5116, 0.3652, 0.7766], ["C", "2i", 0.4722, 0.71, 0.0825], ["H", "2i", 0.0166, 0.1205, 0.7716], ["H", "2i", -0.0048, 0.3478, 0.5648], ["H", "2i", 0.0063, 0.6803, 0.9357], ["H", "2i", 0.0921, 0.706, 0.7282], ["H", "2i", 0.0837, 0.161, 0.3094], ["H", "2i", 0.0914, 0.0593, 0.9446], ["H", "2i", 0.1582, 0.5731, 0.5737], ["H", "2i", 0.0999, 0.1849, 0.4976], ["H", "2i", 0.1919, 0.5291, 0.9449], ["H", "2i", 0.2054, 0.2738, 0.6749], ["H", "2i", 0.1807, 0.3826, 0.4189], ["H", "2i", 0.2479, 0.994, 0.5898], ["H", "2i", 0.2515, 0.6151, 0.8558], ["H", "2i", 0.2012, 0.5532, 0.1138], ["H", "2i", 0.3516, 0.8384, 0.4409], ["H", "2i", 0.2659, 0.8329, 0.8387], ["H", "2i", 0.4713, 0.7069, 0.4954], ["H", "2i", 0.5854, 0.9471, 0.5958], ["O", "2i", 0.1206, 0.0869, 0.1205], ["N", "2i", 0.2384, 0.1341, 0.9512], ["N", "2i", 0.4569, 0.8487, 0.8221], ["N", "2i", 0.5053, 0.8873, 0.7414], ["Cl", "2i", 0.3744, 0.5233, 0.2914]], "relaxed_in": "r²SCAN+rVV10", "starting_structure": "a measured one from the Crystallography Open Database"}, "ground_state": {"method": "r²SCAN+rVV10", "program": "our DFT code", "energy_above_hull_meV_per_atom": 198, "magnetic_order": "none"}, "notes_on_the_results": {"notes": ["The remaining notes are on the crystal's structure and ground state.", "The crystal's relaxation moved far from the starting structure.", "Its volume ends 8% smaller than in the measured structure from which it began. The calculation leaves out thermal and zero-point expansion."]}, "run_times": {"this_property": ["Our DFT code, r²SCAN+rVV10 single point with Bader charges (78 atoms, 60 k-points): 60 s on 16 vCPUs (Intel Xeon)."]}}